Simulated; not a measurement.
{"film": "amorphous In–Ga–Zn oxide (In:Ga:Zn = 3:1:1)", "defect": "one Cl in place of an O", "series": "Cl atoms in place of O in amorphous In–Ga–Zn oxide (In:Ga:Zn = 3:1:1), from site to site", "method": "Plane-wave PAW DFT in our DFT code, at the one k-point (¼, ¼, ¼) and at the film's own fixed lattice. r²SCAN found the structures, with the middle of a smooth cutoff at 330 eV in the searches and then at 540 eV. HSE06, DD-PBE0 and HISS are single points at those structures, at 510 eV. DD-PBE0 has 1/ε∞ = 0.26 of exact exchange, by the film's calculated ε∞, and HISS is a double range-separated hybrid. An even number of electrons was relaxed without spin, and then tested for a lower magnetic state in r²SCAN, but not in the hybrids. \"HSE06, relaxed\" is no single point, but has each structure converged again in HSE06. At each charge DFT relaxed starting structures about the site. Where a first round of those gave a form of the wanted sort, with an even number of electrons, a learned potential proposed more. The lowest form of that sort was taken, which needn't be the lowest in the cell. Where hops were searched, it then settled, step by step, into any lower minimum that it reaches with its charge kept, either over less than 0.2 eV or, if that minimum is no hop away, by a way no higher than its lowest hop. The film wasn't annealed about it. At +1 it's the ion Cl⁻ at the chosen O's site, or within 2.5 Å of it. At −1, r²SCAN searched for a form that traps two further electrons on metals, of which one lies within 4.2 Å of that site or of the ion. Where there is none, or the level (+1/−1) lies over the conduction edge, it's a shallow donor as far as this search shows, and any such trap is at most metastable. Its starts had the ion at or beside its site, so that form and level are for an ion that has had no time to diffuse away. Parting into a neutral vacancy and a distant ion is often lower, and is estimated apart, where both were calculated. That adds the vacancy's formation energy to that of the added ion that is its cell's lowest in r²SCAN, with no interaction or barrier. Charge 0 wasn't searched, since all three traps of one electron that we tested gave it to the band in a larger cell. A formation energy has the Fermi level at the same method's conduction edge, counts Cl from ½Cl₂ and O from ½O₂ at rest, and has Kumagai and Oba's correction for a charge's images. A level (q/q′) is the Fermi level at which those charges' lowest forms tie. Unless they say otherwise, levels are counted from the same method's conduction edge in the perfect cell, with its atoms at rest, so a positive one is in the band. The valence edge is that cell's highest filled level, and a level under it means that the holes would rather be in the band. Two charges' forms may lie at different places, and what is calculated from both then includes the energy of that move. The edges are from a 2×2×2 mesh through Γ. Electrons that spread over more than a quarter of the atoms are the band's, and give no value. Atoms' charges and spins, lengths and harmonic wavenumbers are r²SCAN's, the last with all but the defect's own atoms held. A free energy adds the ideal gases, those atoms' modes and an O₂'s spin states, less the chosen O's three modes for each O of the film that those atoms include or replace, and no other change in the film's vibrations or edges. To see whether the glass itself had relaxed, each of r²SCAN's forms was undone and relaxed, which can miss a gain. A form one hop away wasn't, and may include one. It's the end of a hop that was recorded, and others may end lower. In, Ga and Zn count as bonded to O, F or N within 2.65, 2.35 and 2.5 Å, and to Cl within 0.35 more. Two anions are bonded within 2.1 Å, or 2.3 with Cl. A metal's count of O leaves out an added O₂. Its bond to O is broken or made if it passes that length by 0.15 Å on both sides. Coordinates are in Å from the middle of the defect's anions, or from the O that has most of a lone hole, as are a form's distances to the chosen site and to other forms. The film's change leaves out any atom that is added or taken out, with its bonds.", "film's_making": "The film is modelled by 8 cubic, periodic and stoichiometric cells of 168 atoms, with no surface and no hydrogen of their own. A learned potential cooled each from a melt, at 10 K/ps from 1,900 to 700 K, at no pressure. r²SCAN relaxed the cells to zero pressure, though a cube keeps a shear stress of about 1 GPa, and aged them: it put a vacancy (neutral, and +2) or a proton at each O, or a hydride beside each metal atom, relaxed, undid that and relaxed again, and kept any form that was over 0.04 eV lower with no O–O or metal–metal bond. A wider search can still find lower ones. A sputtered or ALD film isn't made so, and its structure may differ.", "known_errors": "At 30 sites of ten such defects in three compositions, r²SCAN's search was repeated with up to twice the starts and other random shakes. Of their 55 forms, 51 kept their energy within 0.05 eV. The other four differed by 0.3 to 0.5 eV (20 to 35% of r²SCAN's mean gap), two each way, so a search can miss a lower form. The two that fell were among the five traps beside F or Cl, so the level (+1/−1) may well be too high, there by 0.15 eV. In cells four times as large, relaxed again in r²SCAN at the lower cutoff and with no new search, 55 formation energies moved by 0.13 eV, and 39 levels by 0.12 (root mean squares; both about 9% of that gap). Those of charged added O, of two holes and of two trapped electrons moved by up to 0.5. At the same structures, 16 r²SCAN levels differed in VASP by 0.04 eV, and 47 formation energies by 0.08 (root mean squares; 3 and 6% of that gap). At 15 sites this defect's formation energy at +1 was higher there, by 0.13 eV (9%) on average, for a reason that we haven't traced. From each method's conduction edge, 27 two-electron levels of added O, and of N, F or Cl in an O's place, lay on average 0.60 eV higher in r²SCAN than in the RPA with G₀W₀'s edge, and 0.42 higher in HSE06 (20 and 14% of G₀W₀'s gap). DD-PBE0's and HISS's differed from the RPA's by 2 and 4% of it (root mean squares).", "lab_check": "No energy or level of this defect in an amorphous film was compared with a measurement, so those and their trends with composition are unchecked. In crystals, the enthalpies of making ZnCl₂, GaCl₃ and InCl₃ from their metals' oxides and Cl₂, with O₂ given off, were compared with measured ones, at 298 K and with r²SCAN's harmonic modes. HSE06's were 0.06 eV off for each Cl (a root mean square; 25% of these small enthalpies), within our bar of 0.2 eV, r²SCAN's 28%, DD-PBE0's 24% and HISS's 9%. HSE06's changes between metals were off by 12% of the measured changes, within our bar of 50%. None has dispersion, which would lower these open crystals, so errors may cancel there. HSE06's gap of amorphous InGaZnO₄ is 21% under measured ones, and DD-PBE0's and HISS's are 8 to 9% over.", "cell": {"atoms": "In42 Ga14 Zn14 O98", "side_Å": 12.91, "film's_density_g/cm³": 6.27}, "site": "cell 7, site 113 (In2Ga), an O that was chosen at random, apart from its cell's others", "that_O_in_the_perfect_film": {"its_metals_(and_how_many_O_each_has)": "Ga at 1.83 Å (4 O), In at 2.07 Å (5 O), In at 2.20 Å (6 O)", "Bader_charge_e": -1.27, "electron's_potential_energy_over_the_mean_at_O_eV": 0.08, "atoms_within_3.5_Å_of_it_xyz": "O 0.00 0.00 0.00; Ga 0.99 -0.23 -1.52; In -1.06 1.73 -0.41; In 0.40 -0.73 2.04; O -0.39 1.31 2.34; O 0.47 1.57 -2.19; O 1.25 -2.57 -0.46; O 2.77 -0.08 -1.12; O -1.85 -2.16 -1.03; O 2.30 0.50 2.01; O -0.82 -2.47 1.75; O 0.49 -1.48 -2.85; O 0.19 3.34 0.27; In 1.35 2.41 1.93; O -2.92 1.70 0.40"}, "cell's_gap_eV": {"r²SCAN": 1.14, "HSE06": 2.19, "DD-PBE0": 2.97, "HISS": 3.07, "HSE06, relaxed": 2.24}, "calculated_static_permittivity_in_the_correction": 13.9, "charges": [{"charge": "+1", "starting_structures": "25", "it_is": "a chloride ion", "its_anions": [{"atom": "Cl", "its_metals_(and_how_many_O_each_has)": "Ga at 2.23 Å (3 O), In at 2.69 Å (5 O)", "Bader_charge_e": -0.61}], "from_the_chosen_site_Å": 0.46, "film's_change": {"furthest_move": "In by 2.88 Å", "move_over_0.5_Å": "1 In, 4 O, 2 Zn and 1 Ga", "bonds_broken": "4 In–O, 1 Ga–O and 2 Zn–O", "bonds_made": "3 In–O, 1 Ga–O and 2 Zn–O"}, "atoms_within_3.5_Å_xyz": "Cl 0.00 0.00 0.00; Ga 1.33 -0.27 -1.76; In 0.83 -1.13 2.29; O 0.03 0.94 2.69; O -1.57 -2.37 -0.96; O 1.02 1.40 -2.48; Zn -2.17 -1.91 1.29; O -2.58 1.75 0.77; O 3.04 -0.38 -1.13; O -0.48 -2.75 1.76; O 2.64 0.14 2.05; O 1.58 -2.97 -0.43; O 0.80 -1.72 -2.84; In 1.76 2.10 2.05", "its_own_atoms'_wavenumbers_cm⁻¹": [307, 168, 151], "formation_energy_eV": {"r²SCAN": 0.6, "HSE06": 0.66, "DD-PBE0": 0.96, "HISS": 0.84, "HSE06, relaxed": 0.69}, "of_which_the_images'_correction_in_r²SCAN_eV": 0.04, "to_add_for_a_free_energy_eV": {"against": "1 bar of Cl₂ and 0.2 bar of O₂"}}, {"charge": "−1", "starting_structures": "48, of which 26 shared their charge with a band, or had no bond to hold it", "it_is": "a chloride ion, with two electrons trapped near it", "its_anions": [{"atom": "Cl", "its_metals_(and_how_many_O_each_has)": "Zn at 2.33 Å (2 O), In at 2.58 Å (4 O), Ga at 2.68 Å (5 O)", "Bader_charge_e": -0.65}], "trapped_electrons": {"of_the_highest_filled_level": "In with 3 O has 25% (and gains 0.84 e), Zn with 2 O has 15% (and gains 0.29 e)", "closest_of_those_metals": "In–Zn at 2.50 Å, against 3.23 in the perfect film"}, "from_the_chosen_site_Å": 0.64, "film's_change": {"furthest_move": "O by 2.61 Å", "move_over_0.5_Å": "26 O, 4 Zn, 11 In and 4 Ga", "bonds_broken": "11 In–O, 4 Ga–O and 7 Zn–O", "bonds_made": "11 In–O, 3 Ga–O and 4 Zn–O"}, "atoms_within_3.5_Å_xyz": "Cl 0.00 0.00 0.00; Zn -1.71 -1.00 1.24; In -1.37 1.34 -1.73; Ga 1.03 -1.05 -2.24; O 0.45 0.84 -2.76; O 2.61 -0.75 -1.17; O -0.23 2.90 -0.85; O 0.93 -2.81 -1.09; O -2.01 -2.17 -1.14; O 2.46 0.25 2.08; In 1.61 2.19 1.79; O -3.02 1.29 -0.49; O -0.33 2.76 1.98; In -0.01 -2.36 2.46; O -2.40 0.45 2.40", "its_own_atoms'_wavenumbers_cm⁻¹": [251, 204, 141], "trapped_electrons'_Kohn–Sham_level_from_the_conduction_edge_eV": {"r²SCAN": 0.04, "HSE06": -0.48, "DD-PBE0": -1.2, "HISS": -0.97, "HSE06, relaxed": -0.56}, "formation_energy_eV": {"r²SCAN": 3.61, "HSE06": 3.49, "DD-PBE0": 3.15, "HISS": 3.25, "HSE06, relaxed": 3.44}, "of_which_the_images'_correction_in_r²SCAN_eV": 0.09, "to_add_for_a_free_energy_eV": {"against": "1 bar of Cl₂ and 0.2 bar of O₂"}}], "between_the_charges'_forms_in_r²SCAN_Å": {"+1 and −1": 0.7}, "levels_from_the_conduction_edge_eV": {"(+1/−1)": {"r²SCAN": 1.51, "HSE06": 1.41, "DD-PBE0": 1.09, "HISS": 1.21, "HSE06, relaxed": 1.37}}, "stablest_of_these_charges_at_the_conduction_edge,_before_any_hop": {"r²SCAN": "+1", "HSE06": "+1", "DD-PBE0": "+1", "HISS": "+1", "HSE06, relaxed": "+1"}, "those_methods_agree_on_it": true, "formation_energy_of_this_site's_bare_vacancy,_before_any_settling_elsewhere,_by_charge_eV": {"+2": {"r²SCAN": 2.92, "HSE06": 2.93, "DD-PBE0": 3.62, "HISS": 3.81, "HSE06, relaxed": 2.96}, "0": {"r²SCAN": 3.18, "HSE06": 2.79, "DD-PBE0": 2.79, "HISS": 2.85, "HSE06, relaxed": 2.79}}, "energy_of_filling_it_from_½Cl₂,_with_electrons_at_the_conduction_edge_eV": {"from charge 0 to +1": {"r²SCAN": -2.59, "HSE06": -2.13, "DD-PBE0": -1.83, "HISS": -2.02, "HSE06, relaxed": -2.09}, "from charge +2 to +1": {"r²SCAN": -2.32, "HSE06": -2.27, "DD-PBE0": -2.66, "HISS": -2.98, "HSE06, relaxed": -2.27}}, "if_it_parts_into_that_vacancy_and_a_distant_ion": {"added_ions_compared_in_this_cell": 1, "formation_energy_of_the_lowest_at_−1_eV": {"r²SCAN": -0.45, "HSE06": -0.36, "DD-PBE0": -0.74, "HISS": -0.96, "HSE06, relaxed": -0.39}, "its_sum_with_the_neutral_vacancy's_eV": {"r²SCAN": 2.74, "HSE06": 2.43, "DD-PBE0": 2.05, "HISS": 1.89, "HSE06, relaxed": 2.4}, "that_sum_over_the_searched_form_at_−1_eV": {"r²SCAN": -0.87, "HSE06": -1.06, "DD-PBE0": -1.1, "HISS": -1.36, "HSE06, relaxed": -1.04}, "level_(+1/−1)_with_that_sum,_from_the_conduction_edge_eV": {"r²SCAN": 1.07, "HSE06": 0.88, "DD-PBE0": 0.55, "HISS": 0.53, "HSE06, relaxed": 0.85}}, "repeats": [{"method": "r²SCAN in VASP 6.6.1, with its usual PAW potentials (In_d, Ga_d, Zn, O and Cl), at 600 eV and at the same k-point and structures. Where a filled level lies within 0.5 eV of the conduction edge, the lower of a singlet and a triplet is taken. A charged cell's PBEsol start warns of BRMIX, as it begins from neutral atoms. The gases, the alignment, the gap and the edge are VASP's own, the last two from a run at Γ alone.", "cell's_gap_eV": 1.11, "formation_energy_by_charge_eV": {"+1": 0.84, "−1": 3.72}, "level_(+1/−1)_from_the_conduction_edge_eV": 1.44}], "notes": ["At charge +1, this is the form into which it settled while its hops were searched, 0.80 eV under the first search's lowest in r²SCAN. ", "At charge +1, the film doesn't go back once the defect is undone, but in r²SCAN stays 0.80 eV over where it began.", "At charge −1, in r²SCAN, the highest filled level lies over the conduction edge or within 0.3 eV of it, so in a larger cell the band may take its electrons.", "At charge −1, the film doesn't go back once the defect is undone, but in r²SCAN stays 1.99 eV over where it began.", "In r²SCAN, HSE06, DD-PBE0, HISS and relaxed HSE06 it's a shallow donor here, unless the ion can leave its site behind, and this form at −1 is at most metastable."], "note_on_the_runs": "A run of rough relaxations has up to four, with the time of all and the steps of the longest.", "run_times": ["rough r²SCAN relaxations of a search, in our DFT code, 38 runs (168 atoms): 77 to 3,061 s each on 4 vCPUs (AMD EPYC, Intel Xeon).", "relaxations with a learned potential, and not DFT (168 atoms): 8 s on one shared H100.", "r²SCAN relaxation and single point, in our DFT code, 5 runs (168 atoms): 159 to 566 s each on 8 vCPUs (AMD EPYC, Intel Xeon).", "single points in HSE06, DD-PBE0, HISS, with the search for lower states, in our DFT code, 3 runs (168 atoms): 43 to 56 s each on one H100.", "HSE06 relaxation and single point, in our DFT code, 3 runs (168 atoms): 24 to 34 s each on one H100.", "r²SCAN force constants by finite differences, in our DFT code, 4 runs (168 atoms): 278 to 477 s each on 8 vCPUs (AMD EPYC, Intel Xeon).", "the molecule Cl₂ in each method, with its modes, in our DFT code (2 atoms): 277 s on 8 vCPUs (Intel Xeon).", "the molecule O₂ in each method, in our DFT code (2 atoms): 46 s on one H200.", "rough r²SCAN relaxations of a search, in our DFT code (168 atoms): 50 s on 8 vCPUs (AMD EPYC).", "r²SCAN relaxation and single point, in our DFT code (168 atoms): 13 s on one H200.", "single points in HSE06, DD-PBE0, HISS, with the search for lower states, in our DFT code (168 atoms): 40 s on one H200.", "HSE06 relaxation and single point, in our DFT code (168 atoms): 31 s on one H200.", "single points in r²SCAN, HSE06, DD-PBE0, HISS, with the search for lower states, in our DFT code (168 atoms): 127 s on one H200.", "single points in HSE06, with the search for lower states, in our DFT code (168 atoms): 43 s on one H200."]}